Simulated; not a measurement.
{"formula": "Ba2ZrTe4", "space_group": "P2_1/m", "property": "electric field gradients and quadrupole couplings", "method": {"name": "r²SCAN+rVV10", "program": "dft", "known_error": "In our tests on 74 crystals, 83 quadrupole couplings of various elements lay typically 10% from the measured ones, and within 25% four times in five, though small ones can be far off."}, "notes": ["The gradients are for atoms at rest. Vzz is the tensor's principal value of largest size. A coupling is the size of eQVzz/h, for the isotope's tabulated quadrupole moment Q (Stone, IAEA, INDC(NDS)-0833, 2021). A site's number counts its element's sites in the structure's order.", "Spin–orbit coupling is left out, which can move the gradients at and beside Te. In our tests it moved some heavy elements' by next to nothing, and Bi's in Bi₂Se₃ by over half.", "The remaining notes are on the crystal's structure and ground state.", "The gap in r²SCAN+rVV10 is typically 20 to 30% too narrow, by our tests."], "caution": "Some of these results are doubtful; see the notes after them.", "structure": {"cell": {"a": 7.853, "b": 7.705, "c": 9.707, "beta": 108.26}, "sites": [["Ba", "2e", 0.2182, 0.25, 0.0505], ["Ba", "2e", 0.2607, 0.25, 0.5677], ["Zr", "2e", 0.7722, 0.25, 0.1981], ["Te", "2e", 0.5738, 0.25, 0.3831], ["Te", "2e", 0.5918, 0.25, 0.9088], ["Te", "4f", 0.0156, 0.5132, 0.2641]], "relaxed_in": "r²SCAN+rVV10", "starting_structure": "a calculated one from the Alexandria database"}, "values": {"sites": {"Ba1": {"Vzz_1e21_V_per_m2": 4.48, "asymmetry": 0.91, "Vzz_axis": "along b", "isotope": "137Ba", "quadrupole_coupling_size_MHz": 25.6, "highest_NQR_line_MHz": 14.4}, "Ba2": {"Vzz_1e21_V_per_m2": -3.56, "asymmetry": 0.71, "Vzz_axis": "at 37° to its shortest bond (to Te)", "isotope": "137Ba", "quadrupole_coupling_size_MHz": 20.3, "highest_NQR_line_MHz": 11.0}, "Zr": {"Vzz_1e21_V_per_m2": 3.98, "asymmetry": 0.19, "isotope": "91Zr", "quadrupole_coupling_size_MHz": 16.9, "highest_NQR_line_MHz": 5.04}, "Te1": {"Vzz_1e21_V_per_m2": -5.56, "asymmetry": 0.99}, "Te2": {"Vzz_1e21_V_per_m2": -6.69, "asymmetry": 0.09}, "Te3": {"Vzz_1e21_V_per_m2": -6.42, "asymmetry": 0.24}}}, "ground_state": {"method": "r²SCAN+rVV10", "program": "dft", "energy_above_hull_meV_per_atom": 90, "magnetic_order": "none"}, "notes_on_the_results": {"notes": ["Where the asymmetry is near 1, Vzz's sign and axis say little."]}, "run_times": {"this_property": ["r²SCAN+rVV10 single point with electric field gradients (14 atoms, 72 k-points): 14 s on 16 vCPUs (AMD EPYC)."]}}